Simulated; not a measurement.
{"formula": "AgZnInSe3", "space_group": "Cm", "property": "electronic permittivity and Born charges", "method": {"name": "HSE06 perturbation theory, with the ions held, on the structure from r²SCAN+rVV10", "program": "dft", "known_error": "In our tests of HSE06 on 19 crystals without moments, the electronic permittivity was typically 2% from the measured one, and at worst 35% too low."}, "notes": ["The structure's stability wasn't tested in HSE06.", "The remaining notes are on the crystal's structure and ground state.", "r²SCAN+rVV10 puts Cu's and Ag's filled d levels too high, so such a compound's gap is typically 0.6 to 1.1 eV too narrow, and can close."], "caution": "Some of these results are doubtful; see the notes after them.", "structure": {"cell": {"a": 13.861, "b": 4.132, "c": 5.985, "beta": 115.6}, "sites": [["Ag", "2a", 0, 0, 0], ["Zn", "2a", 0.3405, 0, 0.3465], ["In", "2a", 0.6696, 0, 0.6629], ["Se", "2a", 0.1792, 0, 0.9424], ["Se", "2a", 0.496, 0, 0.2661], ["Se", "2a", 0.8344, 0, 0.5642]], "relaxed_in": "r²SCAN+rVV10", "starting_structure": "a calculated one, made by putting other elements into a structure from the Materials Project or the Crystallography Open Database and relaxing it with the learned potential PET-OMat"}, "values": {"electronic_permittivity": null, "refractive_index": null, "principal_refractive_indices": null, "birefringence": null, "reflectance_below_the_gap": null, "electronic_polarisability_Å3_per_formula_unit": null, "electronic_permittivity_tensor": null, "born_charges_e": null}, "ground_state": {"method": "r²SCAN+rVV10", "program": "dft", "energy_above_hull_meV_per_atom": 18, "magnetic_order": "none"}, "notes_on_the_results": {"notes": ["The numbers that follow are only as calculated, and are too unsure to count as results. The response to a field didn't converge with the k-points of our usual mesh, and no finer one was run.", "Electronic permittivity ε∞, with the ions held: 6.43 along b, and from 6.54 to 6.57 in the plane of a and c, with a mean of 6.51. Well below the gap and above the vibrations, the mean gives a refractive index of 2.552, and the birefringence is 0.029.", "Born charges in e, as means over directions: Ag +1.17, Zn +2.15, In +2.81, Se1 −2.13 (principal values −2.49, −2.40 and −1.51), Se2 −1.92 (principal values −2.47, −1.79 and −1.50), Se3 −2.07 (principal values −2.31, −2.27 and −1.63).", "Where the gap without exact exchange is narrow or closed, as it is here, HSE06's electronic permittivity can be far off."]}, "run_times": {"this_property": ["HSE06 single point (6 atoms, 48 k-points): 15 s on 16 vCPUs (Intel Xeon).", "HSE06 DFPT permittivity and Born charges with their ground state (6 atoms, 48 k-points): 9.4 min on 16 vCPUs (AMD EPYC).", "Together these used 2.6 vCPU-hours."]}}